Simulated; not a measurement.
{"formula": "AgAlSiTe4", "space_group": "I-4", "property": "phonon spectrum", "method": {"name": "harmonic phonons by finite displacements in r²SCAN+rVV10", "program": "The DFT code for the forces and phonopy 4.13 for the interpolation, with our own scripts for the force constants and sums", "known_error": "In our tests of r²SCAN on insulators without moments, the highest optical frequency at Γ, without any longitudinal shift, was typically 1.3% from the measured one (91 crystals) and the entropy at 298 K 1.2% (62), with nine in ten within about 6 and 4%, but one soft polar mode was 30% too low."}, "notes": ["The force constants are from frozen waves at 4 distinct wavevectors, on a superlattice that is at least 12 Å across.", "The LO–TO splitting is from Born charges and ε∞ found by perturbation theory with r²SCAN.", "The optical frequencies at Γ are without the shift of the longitudinal modes.", "The sums over the modes are given whether or not the crystal survives to each temperature, and leave out anharmonicity and thermal expansion.", "An instability between the calculated wavevectors could be missed, as could a weak one to a uniform strain.", "The Debye temperature is that of a Debye spectrum with the same mean frequency, and can lie far from the usual one, which rests on the sound waves.", "The dispersion's lines are in the reciprocal axes of the conventional cell, and run from Γ up to the wave that doubles the primitive cell. A point with * is interpolated, which is least sure for the lowest branches, and can make a real mode imaginary. At ζ = 0 the longitudinal modes have their shift for that direction.", "Wavevectors q are in the reciprocal axes of the conventional cell.", "The values leave out spin–orbit coupling.", "The remaining notes are on the crystal's structure and ground state.", "r²SCAN+rVV10 puts Cu's and Ag's filled d levels too high, so such a compound's gap is typically 0.6 to 1.1 eV too narrow, and can close.", "With spin–orbit coupling a gap in r²SCAN+rVV10 is usually too narrow, so it needn't be nearer the real one than the gap without."], "structure": {"cell": {"a": 6.102, "c": 11.409}, "sites": [["Ag", "2a", 0, 0, 0], ["Al", "2c", 0, 0.5, 0.25], ["Si", "2b", 0, 0, 0.5], ["Te", "8g", 0.2169, 0.2472, 0.6352]], "relaxed_in": "r²SCAN+rVV10", "starting_structure": "a calculated one, made by putting other elements into a structure from the Materials Project or the Crystallography Open Database and relaxing it with the learned potential PET-OMat"}, "values": {"has_imaginary_modes": false, "highest_frequency_cm-1": 370, "optical_frequencies_at_gamma_cm-1": [46, 46, 67, 91, 91, 103, 103, 125, 125, 133, 139, 152, 258, 306, 306, 343, 343, 363], "highest_longitudinal_frequency_at_gamma_cm-1": 369, "frequencies_at_zone_boundary_cm-1": {"q = (1/2, 1/2, 0)": [37, 42, 42, 44, 54, 56, 73, 83, 103, 121, 122, 125, 130, 139, 152, 260, 311, 325, 342, 357, 369], "q = (1/2, 0, 1/2)": [37, 43, 50, 53, 60, 70, 80, 88, 98, 103, 116, 120, 134, 142, 151, 259, 304, 320, 346, 356, 362], "q = (0, 0, 1)": [39, 39, 52, 56, 56, 74, 74, 79, 80, 111, 125, 125, 127, 137, 152, 277, 300, 300, 367, 368, 368]}, "dispersion_cm-1": {"(ζ, 0, 0)": {"ζ = 0": [0, 0, 0, 46, 47, 67, 91, 91, 103, 103, 125, 127, 133, 139, 152, 258, 306, 315, 343, 353, 363], "ζ = 1/4*": [27, 28, 39, 46, 52, 67, 84, 88, 101, 105, 120, 123, 137, 141, 151, 257, 306, 318, 343, 355, 359], "ζ = 1/2*": [39, 46, 47, 53, 61, 69, 78, 86, 98, 103, 116, 121, 134, 141, 151, 259, 304, 320, 346, 356, 362], "ζ = 3/4*": [40, 45, 52, 54, 55, 72, 77, 81, 90, 109, 121, 124, 128, 139, 152, 269, 301, 309, 359, 363, 367], "ζ = 1": [39, 39, 52, 56, 56, 74, 74, 79, 80, 111, 125, 125, 127, 137, 152, 277, 300, 300, 367, 368, 368]}, "(ζ, ζ, 0)": {"ζ = 0": [0, 0, 0, 46, 47, 67, 91, 91, 103, 103, 125, 127, 133, 139, 152, 258, 306, 315, 343, 353, 363], "ζ = 1/8*": [17, 21, 31, 46, 50, 67, 87, 89, 101, 105, 122, 125, 135, 141, 152, 257, 307, 316, 345, 352, 361], "ζ = 1/4*": [30, 39, 45, 48, 55, 65, 78, 84, 100, 107, 120, 124, 136, 141, 151, 257, 308, 319, 348, 350, 361], "ζ = 3/8*": [39, 43, 44, 45, 55, 61, 71, 84, 101, 114, 121, 123, 136, 139, 152, 259, 310, 323, 344, 355, 366], "ζ = 1/2": [37, 42, 42, 44, 54, 56, 73, 83, 103, 121, 122, 125, 130, 139, 152, 260, 311, 325, 342, 357, 369]}, "(0, 0, ζ)": {"ζ = 0": [0, 0, 0, 46, 46, 67, 91, 91, 103, 103, 125, 125, 133, 141, 152, 277, 306, 306, 343, 343, 369], "ζ = 1/4*": [15, 15, 24, 47, 47, 67, 89, 89, 96, 108, 125, 125, 133, 139, 152, 277, 305, 305, 347, 347, 369], "ζ = 1/2*": [28, 28, 44, 49, 49, 67, 84, 84, 89, 111, 125, 125, 134, 135, 153, 277, 302, 302, 357, 357, 368], "ζ = 3/4*": [37, 37, 52, 53, 53, 73, 78, 78, 83, 111, 125, 125, 129, 136, 152, 277, 300, 300, 365, 365, 367], "ζ = 1": [39, 39, 52, 56, 56, 74, 74, 79, 80, 111, 125, 125, 127, 137, 152, 277, 300, 300, 367, 368, 368]}}, "density_of_states": {"bin_width_cm-1": 20, "percent_of_modes": [0, 6, 17, 9, 8, 10, 15, 6, 0, 0, 0, 0, 2, 2, 0, 9, 1, 9, 5]}, "mean_frequency_cm-1": 156, "mean_frequency_by_element_cm-1": {"Ag": 81, "Al": 274, "Si": 319, "Te": 105}, "debye_temperature_of_the_mean_frequency_K": 300, "widest_gap_cm-1": 104, "branch_groups": [{"branches": 14, "range_cm-1": [0, 142], "kinetic_energy_percent": {"Te": 74, "Ag": 21}}, {"branches": 1, "range_cm-1": [150, 153], "kinetic_energy_percent": {"Te": 95}}, {"branches": 1, "range_cm-1": [257, 277], "kinetic_energy_percent": {"Al": 83, "Te": 15}}, {"branches": 2, "range_cm-1": [300, 325], "kinetic_energy_percent": {"Al": 72, "Si": 14, "Te": 13}}, {"branches": 3, "range_cm-1": [342, 370], "kinetic_energy_percent": {"Si": 78, "Al": 12}}], "zero_point_energy_meV_per_atom": 29.1, "vibrational_free_energy_meV_per_atom": {"50 K": 28, "100 K": 21, "200 K": -4, "298 K": -40, "600 K": -193, "1000 K": -456}, "vibrational_entropy_J_per_K_mol_atoms": {"50 K": 7.5, "100 K": 17.1, "200 K": 30.6, "298 K": 39.7, "600 K": 56.5, "1000 K": 69.1}, "isochoric_heat_capacity_J_per_K_mol_atoms": {"50 K": 10.8, "100 K": 16.9, "200 K": 21.7, "298 K": 23.3, "600 K": 24.5, "1000 K": 24.8}, "isochoric_specific_heat_at_298_K_J_per_g_K": 0.242, "mean_on_site_force_constant_N_per_m": {"Ag": 52, "Al": 130, "Si": 182, "Te": 115}, "rms_displacement_along_one_axis_at_298_K_Å": {"Ag": 0.149, "Al": 0.119, "Si": 0.106, "Te": 0.115}, "rms_displacement_along_one_axis_at_0_K_Å": {"Ag": 0.05, "Al": 0.056, "Si": 0.051, "Te": 0.041}, "rms_displacement_by_axis_at_298_K_Å": {"Ag": {"c": 0.15, "perpendicular to c": 0.148}, "Al": {"c": 0.113, "perpendicular to c": 0.122}, "Si": {"c": 0.105, "perpendicular to c": 0.107}, "Te": {"c": 0.115, "perpendicular to c": 0.115}}}, "ground_state": {"method": "r²SCAN+rVV10", "program": "dft", "energy_above_hull_meV_per_atom": 0, "magnetic_order": "none"}, "notes_on_the_results": {"notes": ["The zone's boundary is listed only where a wave doubles the cell. The softest mode there has 50% of its kinetic energy on Te and 47% on Ag, and moves the atoms mostly perpendicular to c. Ag moves furthest."]}, "run_times": {"this_property": ["r²SCAN+rVV10 single point, 13 runs (7 atoms, 128 k-points): 14 to 28 s each on 4 vCPUs (AMD EPYC), summing to 5.1 min.", "r²SCAN+rVV10 single point, 38 runs (14 atoms, 64 k-points): 13 to 20 s each on 16 vCPUs (AMD EPYC), summing to 10 min.", "r²SCAN DFPT permittivity and Born charges with their ground state (7 atoms, 75 k-points, further k-points of its own for the field's response): 16 s on 16 vCPUs (AMD EPYC).", "phonopy, phonon spectrum and thermal properties from given force constants (7 atoms): 3 s on 4 vCPUs (AMD EPYC).", "phonopy, phonon density of states from given force constants (7 atoms): 2 s on 4 vCPUs (AMD EPYC).", "phonopy, phonon dispersion from given force constants (7 atoms): 2 s on 4 vCPUs (AMD EPYC).", "Together these used 3.1 vCPU-hours."]}}